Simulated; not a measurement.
{"formula": "LaFe2Si2", "space_group": "I4/mmm", "property": "magnetic ordering temperature, exchange couplings and magnons", "method": {"name": "r²SCAN linear response, with a classical Monte Carlo", "program": "The DFT code and UppASD 6.0.2"}, "notes": ["These values belong to the calculated collinear order, which may well not be the real one, and another order would have others.", "The spins are turned slightly, with all the electrons free to relax, and the energy is mapped on E = −Σ J e·e over pairs of unit vectors, so a positive J favours parallel spins.", "The response is on a k-mesh of 675 points, with 112 empty bands and a smearing of 0.1 eV.", "The model leaves out anisotropy, which can hold a collinear order against a small gain.", "The Curie–Weiss temperature is much rougher than an ordering temperature, and can have the wrong sign where couplings compete.", "A coupling's neighbours are the number of such pairs that an atom of its first site has, on average.", "The remaining notes are on the crystal's structure and ground state.", "r²SCAN puts the magnetic metals Cr, Fe and Co too low in energy beside many of their compounds, so one that has been made can seem unstable, most of all where that element is among its competing phases.", "r²SCAN can give a metal moments that are too large, or that the real one lacks, and can choose the wrong order."], "caution": "Some of these results are doubtful; see the notes after them.", "structure": {"cell": {"a": 4.116, "c": 10.124}, "sites": [["La", "2a", 0, 0, 0], ["Fe", "4d", 0, 0.5, 0.25], ["Si", "4e", 0, 0, 0.3687]], "relaxed_in": "r²SCAN", "starting_structure": "a calculated one from the Materials Project"}, "values": {"neel_temperature_K": null, "mean_field_temperature_K": null, "curie_weiss_temperature_K": -586, "model_keeps_the_order": false, "magnon_bandwidth_meV": null, "mean_spins_with_what_they_induce_μB": {"Fe": 2.31}, "chief_couplings": [{"pair": "Fe–Fe", "distance_Å": 2.91, "neighbours": 2, "spins": "opposed", "J_meV": -81.2}, {"pair": "Fe–Fe", "distance_Å": 2.91, "neighbours": 2, "spins": "parallel", "J_meV": 22.1}, {"pair": "Fe–Fe", "distance_Å": 4.12, "neighbours": 4, "spins": "opposed", "J_meV": -17.4}, {"pair": "Fe–Fe", "distance_Å": 5.82, "neighbours": 2, "spins": "parallel", "J_meV": 4.1}, {"pair": "Fe–Fe", "distance_Å": 5.82, "neighbours": 2, "spins": "parallel", "J_meV": 0.2}, {"pair": "Fe–Fe", "distance_Å": 5.84, "neighbours": 4, "spins": "opposed", "J_meV": -9.2}, {"pair": "Fe–Fe", "distance_Å": 5.84, "neighbours": 4, "spins": "parallel", "J_meV": 5.2}, {"pair": "Fe–Fe", "distance_Å": 6.52, "neighbours": 4, "spins": "opposed", "J_meV": 10.5}, {"pair": "Fe–Fe", "distance_Å": 6.52, "neighbours": 4, "spins": "opposed", "J_meV": 4.7}, {"pair": "Fe–Fe", "distance_Å": 7.71, "neighbours": 8, "spins": "parallel", "J_meV": -1.5}]}, "measured": ["Measurements find no magnetic order, down to 5 K, by magnetometry, on a polycrystal (Felner et al., arXiv:1311.1984, 2013)."], "ground_state": {"method": "r²SCAN", "program": "dft", "energy_above_hull_meV_per_atom": 26, "magnetic_order": "antiferromagnetic"}, "notes_on_the_results": {"notes": ["In this calculation it is a metal.", "All of one atom's couplings add up to: Fe +291 meV. In such a sum each counts as positive where it favours this order. The model fades them out between 7 and 14 Å, and each sum is of the faded ones, though the chief couplings are given whole. Pairs that the crystal's symmetry relates have different couplings in this order, which no Heisenberg model would give. The order also strains the cell, so the pairs' lengths differ from those listed by up to 0.09 Å. The couplings are therefore averaged for all but the magnons, and then add up to: Fe +9.80 meV. In the model, parallel spins lie 81 meV per spin above this order, with the structure held.", "Cooled in UppASD, the model ends in another collinear order, 72 meV per spin below this order. That gain is 93.6% of the cooled state's energy. In that state the Fe–Fe pairs at 6.52 Å that are opposed in this order have a mean cosine of +1.00, and the Fe–Fe pairs at 7.71 Å that are parallel in this order have a mean cosine of −1.00.", "In a classical Monte Carlo (UppASD) the cooled state orders at 442 K, against 596 K in mean field. Since that state isn't the collinear order that was calculated, neither of its temperatures is given as a value. Couplings from small turns may not hold so far from the calculated order, so they suggest only that turning some spins would lower it.", "The remaining notes are on the crystal's structure and ground state.", "In its magnetic order, a distortion strains the crystal by up to 1.6%, which is averaged out in the structure that is given."]}, "run_times": {"this_property": ["r²SCAN single point (10 atoms, 96 k-points, spin-polarised, light settings): 9 s on 4 vCPUs (AMD EPYC).", "r²SCAN single point with exchange couplings (10 atoms, 675 k-points, spin-polarised): 49 min on 16 vCPUs (Intel Xeon).", "UppASD, classical Heisenberg Monte Carlo temperature scan with the model's ground state (4 spins and 544 couplings per cell, supercells of some thousands of spins): 31 s on 16 vCPUs (Intel Xeon).", "Together these used 13 vCPU-hours."]}}